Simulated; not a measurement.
{"formula": "Y6P2Se3S", "space_group": "C2/m", "property": "orbital make-up of the electronic states", "method": {"name": "r²SCAN, with Löwdin's projections of the states", "program": "our DFT code", "known_error": "In our tests on 61 crystals, our DFT code and VASP agreed within 0.05 eV on a centre and 1 point on a share nine times in ten, but another choice of orbitals often changes a share by 10 to 60% of itself, and typically moves a centre by 0.1 eV, or by 0.3 for an early metal's d and 0.7 for a metal's p."}, "notes": ["Our DFT code projects the states on free atoms' orbitals, made orthogonal by Löwdin's method, and our own script averages over energy, so counts and shares are approximate.", "A shell's centre is the mean energy of the middle 80% of its filled states, over all its element's atoms, and its marks are the means around their 10% and 90% points. Its count includes its share of the bonds, so a formally empty shell has one too.", "Energies are from the Fermi level, and states are counted down to −17 eV. A shell may have gaps between its marks, so its centre is a mean and needn't be a level. Weight in a distant band can pull a mark far out, and the centre too.", "Densities of states are of both spins, and are converged to about 5%, except beside narrow peaks and in dips. Those at the Fermi level are averaged over about 0.1 eV, so beside a steep edge they take in its tail.", "The rest of the states lies in shells that aren't named, such as most elements' outer s, or in no orbital, as between the atoms. Most metals' empty p shells aren't projected on, so their neighbours' counts and shares take in part of that weight.", "The d shell of Y is wide enough to take in part of the neighbours' states, so its weight in the filled states and at the Fermi level can be too high.", "These states are calculated without spin–orbit coupling, which would split Se 4p."], "structure": {"cell": {"a": 17.652, "b": 4.007, "c": 8.115, "beta": 104.4}, "sites": [["Y", "4i", 0.1639, 0, 0.599], ["Y", "4i", 0.1724, 0, 0.0704], ["Y", "4i", 0.4935, 0, 0.2597], ["P", "4i", 0.3339, 0, 0.168], ["Se", "2a", 0, 0, 0], ["Se", "4i", 0.3348, 0, 0.6661], ["S", "2c", 0, 0, 0.5]], "relaxed_in": "r²SCAN", "starting_structure": "a calculated one from the Alexandria database"}, "values": {"filled_shells": {"Y 4d": {"electrons_per_atom": 2.1, "centre_eV": null, "lower_mark_eV": null, "upper_mark_eV": -0.4}, "P 3p": {"electrons_per_atom": 3.9, "centre_eV": -3.56, "lower_mark_eV": -4.8, "upper_mark_eV": -2.9}, "Se 4p": {"electrons_per_atom": 4.7, "centre_eV": -4.81, "lower_mark_eV": -5.9, "upper_mark_eV": -3.6}, "S 3p": {"electrons_per_atom": 4.6, "centre_eV": -5.55, "lower_mark_eV": -6.3, "upper_mark_eV": -4.5}}, "states_at_the_fermi_level_per_eV_per_atom": 0.31, "mean_states_per_eV_per_atom_in_ranges_from_the_fermi_level": {"−1.5 to 0 eV": 0.22, "−0.3 to 0 eV": 0.31, "0 to 0.3 eV": 0.37, "0 to 1.5 eV": 0.51}, "shares_at_the_fermi_level_percent": {"Y 4d": 84, "Se 4p": 6, "P 3p": 3, "S 3p": 1, "the rest": 7}, "states_at_the_fermi_level_per_eV_per_atom_of_its_element": {"Y 4d": 0.51, "P 3p": 0.06, "Se 4p": 0.068, "S 3p": 0.039}}, "ground_state": {"method": "r²SCAN", "program": "our DFT code", "energy_above_hull_meV_per_atom": 3, "magnetic_order": "none"}, "notes_on_the_results": {"notes": ["Part of Y 4d lies far down, among the s bands, which pull its lower mark down to −10.3 eV, and can pull its centre too, which comes out at −3.84 eV, so neither is given as a value.", "Within 1.5 eV of the Fermi level the density of states, per eV and atom and averaged over about 0.1 eV, is highest (0.78) at the upper end of that range. Within 1.5 eV of the Fermi level it is lowest (0.066) at the lower end of that range."]}, "run_times": {"this_property": ["Our DFT code, r²SCAN single point with density of states (12 atoms, 405 k-points, 2,601-point k-mesh for the density of states): 1.7 min on 16 vCPUs (AMD EPYC)."]}}